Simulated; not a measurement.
{"formula": "CsAgHfTe3", "space_group": "P2_1/m", "property": "point defect", "of": {"defect": "Tb on Ag's site"}, "method": {"name": "r²SCAN+rVV10 supercell at one k-point, searched from several starting structures in PBEsol, corrected for its size, and set against HSE06's band edges, with the 4f electrons of Tb held in the core, as many as Tb³⁺ has", "program": "VASP 6.6.1, with our DFT code for the band edges and the permittivity, and pydefect 0.10.1 for the correction", "known_error": "This sort of defect wasn't checked systematically, but donors' levels deeper than 0.1 eV were 0.4 eV from measured ones on average, and anion vacancies' 0.6 eV; any level at which the 4f shell of Tb gains or loses an electron is missing, and so is any charge that needs one; formation energies were 0.5 eV off for Schottky and Frenkel pairs, nearly all in halides, and a like calculation of neutral oxygen vacancies was 0.8 eV off."}, "notes": ["Charges from +2 to 0 were calculated, in a supercell of 48 atoms whose images lie 11.3 Å apart. There, at one mean-value k-point, away from Γ, VASP relaxed eleven defect structures with PBEsol, and then, with r²SCAN+rVV10, the best at each charge that the defect held. A relaxation stops, often at its first step in the second functional, once it is predicted to gain under 4 meV more in the first or 8 meV in the second, and that gain is counted. One that runs out of steps may have up to 50 meV left. The size correction (after Kumagai and Oba) uses a static permittivity of 8 to 24 by axis, from our DFT code's perturbation theory with r²SCAN. That functional gives this crystal a direct gap of only 0.49 eV, so the permittivity is a rough one, from a coarse k-mesh that avoids the points of high symmetry.", "The 4f electrons of Tb are held in the core, so any band edge, level or trapping that they would bring is left out.", "Only the nearest neighbours are listed, so longer bonds may be left out.", "The remaining notes are on the crystal's structure and ground state.", "r²SCAN+rVV10 puts Cu's and Ag's filled d levels too high, so such a compound's gap is typically 0.6 to 1.1 eV too narrow, and can close.", "With spin–orbit coupling a gap in r²SCAN+rVV10 is usually too narrow, so it needn't be nearer the real one than the gap without."], "caution": "Some of these results are doubtful; see the notes after them.", "values": {"host_band_gap_eV": 0.77, "stable_charges": [2, 1, 0], "further_charges_may_be_stable": true, "transition_levels": [{"charges": "+2/+1", "above_valence_band_eV": 0.38, "below_conduction_band_eV": 0.4}, {"charges": "+1/0", "above_valence_band_eV": null, "below_conduction_band_eV": null}], "formation_energy_with_fermi_level_at_valence_band_top_eV": {"+2": 1.17, "+1": 1.54, "0": null}, "formation_energy_with_fermi_level_in_mid_gap_eV": 1.93, "growth_for_these_energies": {"favours_the_defect": "most", "chemical_potentials_from_elements_at_0_K_eV": {"Tb": -3.17, "Ag": 0.0}, "in_equilibrium_with": ["elemental Ag", "solid HfTe₂ from the Materials Project", "solid Cs₂HfTe₃ from Alexandria", "solid CsTbTe₂ (structure by analogy)"]}, "unpaired_electrons_outside_4f_shells": {"+2": 0, "+1": 1}, "capture_of_a_carrier": {"charge_before": 2, "captures": "electron", "zero_phonon_line_eV": 0.4, "relaxation_energy_eV": 0.2, "mean_phonon_energy_meV": 8, "huang_rhys_factor": 26.4, "classical_barrier_to_nonradiative_capture_eV": 0.05, "emission_peak_if_radiative_eV": null, "emission_width_at_300_K_eV": null}}, "structure": {"cell": {"a": 9.495, "b": 4.231, "c": 10.968, "beta": 113.51}, "sites": [["Cs", "2e", 0.2496, 0.25, 0.2774], ["Ag", "2e", 0.0723, 0.25, 0.6004], ["Hf", "2e", 0.6935, 0.25, 0.1632], ["Te", "2e", 0.1119, 0.25, 0.8663], ["Te", "2e", 0.5338, 0.25, 0.8705], ["Te", "2e", 0.7472, 0.25, 0.4348]], "relaxed_in": "r²SCAN+rVV10", "starting_structure": "a calculated one, made by putting other elements into a structure from the Materials Project or the Crystallography Open Database and relaxing it with the learned potential PET-OMat"}, "ground_state": {"method": "r²SCAN+rVV10", "program": "our DFT code", "energy_above_hull_meV_per_atom": 0, "magnetic_order": "none"}, "notes_on_the_results": {"notes": ["Aligned by the mean electrostatic potential, HSE06's valence-band top lies 0.19 eV below r²SCAN+rVV10's, and its conduction-band bottom 0.15 eV above r²SCAN+rVV10's, whose gap is 0.43 eV with the supercell's settings. These values leave out spin–orbit coupling, which narrows the ground state's gap by 0.13 eV. Unless it is said below, a deep level stays put while those edges move, so its depth changes by that edge's shift.", "The level (+1/0) isn't given: a further electron may well be held like the one before it, but this method can't show how deeply. It isn't known whether the defect can turn negative.", "At a charge of +2, it has 4 Te at 2.87 to 2.93 Å and 2 Ag at 3.14 Å, where Ag had 4 Te at 2.79 to 2.89 Å, 2 Ag at 2.97 Å and 2 Hf at 3.40 Å (of which 2 Hf are now 3.73 Å away). At a charge of +1, with one unpaired electron and 85% of the atoms' spin on two Hf and one Tb, it has 4 Te at 2.88 to 2.96 Å, 2 Ag at 3.17 Å and 2 Hf at 3.49 to 3.53 Å, where Ag had 4 Te at 2.79 to 2.89 Å, 2 Ag at 2.97 Å and 2 Hf at 3.40 Å.", "At a charge of +2 the defect can capture an electron from the conduction-band bottom, which frees 0.40 eV. The atoms then move, by 4.7 amu^½ Å in mass-weighted distance, and give 0.20 eV to phonons, so the emission peaks at 0.19 eV. Of that relaxation, 0.07 eV is the correction for the cell's size, mostly for the ions' polarisation beyond it. The motion and its forces are only those within the cell. By the forces that set off that motion, the phonons' mean energy is 8 meV, and so the Huang–Rhys factor is 26. That makes the band 0.09 eV wide at half its height in the cold, and 0.24 eV at 300 K. The two states' parabolas cross 0.05 eV up, which is the classical barrier to capture without light. Any error in HSE06's gap passes into these energies. Stiff modes rule the phonons' mean energy, so the Huang–Rhys factor is a lower bound. This isn't the light of a transition within Tb's own d or f shells, which wasn't calculated. By these energies so much of what the capture frees goes to phonons that it would hardly give light, so its peak and width are only for information. In our tests in GaN, this method's emission peaks were 0.15 to 0.9 eV too low.", "These further numbers aren't settled. By r²SCAN+rVV10's own states, at +2, +1 and 0, (+1/0) lies 0.08 eV inside the conduction band.", "These numbers aren't settled, and are only for information. With the Fermi level at the valence-band top, the formation energy came out at 2.27 eV or less at a charge of 0. A bound isn't a run's energy, but that of the next charge with a weakly bound carrier added."]}, "run_times": {"this_property": ["Our DFT code, r²SCAN single point (12 atoms, 24 k-points): 13 s on 4 vCPUs (Intel Xeon).", "Our DFT code, r²SCAN single point (12 atoms, 120 k-points): 12 s on 16 vCPUs (Intel Xeon).", "Our DFT code, r²SCAN single point with band energies (12 atoms, 60 k-points, bands at 118 k-points): 37 s on 16 vCPUs (Intel Xeon).", "Our DFT code, r²SCAN single point with band energies, 2 runs (12 atoms): 26 s (48 k-points, bands at 4 k-points) and 41 s (60 k-points, bands at 21 k-points) on 4 vCPUs (Intel Xeon).", "Our DFT code, HSE06 single point, 2 runs (12 atoms, 48 k-points): 2.1 to 2.3 min each on 32 vCPUs (Intel Xeon).", "Our DFT code, r²SCAN DFPT permittivity and Born charges with their ground state (12 atoms, 30 k-points): 3.0 min on 16 vCPUs (AMD EPYC).", "Our DFT code, r²SCAN DFPT Γ-point phonons with their ground state (12 atoms, 30 k-points): 29 min on 16 vCPUs (Intel Xeon).", "pydefect, finite-size charge corrections, 14 runs: 2 to 7 s each on 4 vCPUs (Intel Xeon), summing to 47 s.", "Its runs, timed or not, include those on the perfect crystal, and any on an element, but not those behind its hull of competing phases."]}}